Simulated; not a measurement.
{"formula": "SnTa2O6", "space_group": "C2/m", "property": "infrared spectrum", "method": {"name": "r²SCAN, from the harmonic vibrations at Γ and the Born charges", "program": "dft", "known_error": "In our tests of r²SCAN on 200 measured infrared and Raman lines of 41 crystals, half of the frequencies were within 1.6% and nine in ten within 7%, soft ones worst, but no intensity was compared with a measurement."}, "notes": ["By symmetry, the optical modes are 8Ag + 4Bg, seen in Raman spectra alone; and 4Au + 8Bu, seen in infrared spectra alone.", "Only a few kinds of bond are examined in naming a mode's motion, so it may also stretch others.", "The lines are at their harmonic, transverse frequencies, and a negative one is imaginary. Stability away from Γ wasn't calculated. Intensities are areas, averaged over directions and for a mole of the formula as it's written. A relative one has the largest as 100, and is null where symmetry forbids the line. Brackets give the direction of the field that is absorbed. Only the main shares of the kinetic energy are given.", "The values leave out spin–orbit coupling.", "The remaining notes are on the crystal's structure and ground state.", "The gap in r²SCAN is typically 20 to 30% too narrow, by our tests."], "caution": "Some of these results are doubtful; see the notes after them.", "values": {"infrared_active_lines": 12, "strongest_line_cm-1": null, "as_calculated_for_the_unstable_structure": {"strongest_line_cm-1": 614, "its_intensity_km_per_mol": 3363, "total_intensity_km_per_mol": 11786, "highest_polar_longitudinal_frequency_cm-1": 842, "lines": [{"frequency_cm-1": -102, "symmetry": "Au (∥ b)", "relative_intensity": 18, "raman_active": false, "kinetic_energy": "Sn 66%, O 27%"}, {"frequency_cm-1": -42, "symmetry": "Bu (⊥ b)", "relative_intensity": 23, "raman_active": false, "kinetic_energy": "Sn 48%, O 42%"}, {"frequency_cm-1": 92, "symmetry": "Bu (⊥ b)", "relative_intensity": 10, "raman_active": false, "kinetic_energy": "Sn 77%"}, {"frequency_cm-1": 114, "symmetry": "Bg", "relative_intensity": null, "raman_active": true, "kinetic_energy": "Ta 95%"}, {"frequency_cm-1": 133, "symmetry": "Ag", "relative_intensity": null, "raman_active": true, "kinetic_energy": "Ta 84%, O 16%"}, {"frequency_cm-1": 147, "symmetry": "Bu (⊥ b)", "relative_intensity": 8, "raman_active": false, "kinetic_energy": "O 64%, Sn 29%"}, {"frequency_cm-1": 160, "symmetry": "Au (∥ b)", "relative_intensity": 21, "raman_active": false, "kinetic_energy": "O 68%, Ta 19%"}, {"frequency_cm-1": 182, "symmetry": "Ag", "relative_intensity": null, "raman_active": true, "kinetic_energy": "Ta 74%, O 26%"}, {"frequency_cm-1": 190, "symmetry": "Bg", "relative_intensity": null, "raman_active": true, "kinetic_energy": "O 98%"}, {"frequency_cm-1": 257, "symmetry": "Ag", "relative_intensity": null, "raman_active": true, "kinetic_energy": "O 81%, Ta 19%"}, {"frequency_cm-1": 257, "symmetry": "Au (∥ b)", "relative_intensity": 10, "raman_active": false, "kinetic_energy": "O 93%"}, {"frequency_cm-1": 282, "symmetry": "Bg", "relative_intensity": null, "raman_active": true, "kinetic_energy": "O 98%"}, {"frequency_cm-1": 283, "symmetry": "Bu (⊥ b)", "relative_intensity": 14, "raman_active": false, "kinetic_energy": "O 86%"}, {"frequency_cm-1": 287, "symmetry": "Ag", "relative_intensity": null, "raman_active": true, "kinetic_energy": "O 91%"}, {"frequency_cm-1": 360, "symmetry": "Bu (⊥ b)", "relative_intensity": 11, "raman_active": false, "kinetic_energy": "O 94%"}, {"frequency_cm-1": 448, "symmetry": "Bu (⊥ b)", "relative_intensity": 42, "raman_active": false, "kinetic_energy": "O 79%, Ta 19%"}, {"frequency_cm-1": 473, "symmetry": "Ag", "relative_intensity": null, "raman_active": true, "kinetic_energy": "O 100%"}, {"frequency_cm-1": 502, "symmetry": "Ag", "relative_intensity": null, "raman_active": true, "kinetic_energy": "O 99%"}, {"frequency_cm-1": 529, "symmetry": "Au (∥ b)", "relative_intensity": 70, "raman_active": false, "kinetic_energy": "O 96%", "motion": "stretches Ta–O"}, {"frequency_cm-1": 614, "symmetry": "Bu (⊥ b)", "relative_intensity": 100, "raman_active": false, "kinetic_energy": "O 92%", "motion": "stretches Ta–O"}, {"frequency_cm-1": 690, "symmetry": "Bg", "relative_intensity": null, "raman_active": true, "kinetic_energy": "O 99%", "motion": "stretches Ta–O"}, {"frequency_cm-1": 708, "symmetry": "Ag", "relative_intensity": null, "raman_active": true, "kinetic_energy": "O 93%", "motion": "stretches Ta–O"}, {"frequency_cm-1": 779, "symmetry": "Bu (⊥ b)", "relative_intensity": 22, "raman_active": false, "kinetic_energy": "O 98%", "motion": "stretches Ta–O"}, {"frequency_cm-1": 820, "symmetry": "Ag", "relative_intensity": null, "raman_active": true, "kinetic_energy": "O 95%", "motion": "stretches Ta–O"}]}}, "structure": {"cell": {"a": 9.992, "b": 3.847, "c": 7.475, "beta": 114.89}, "sites": [["Sn", "2a", 0, 0, 0], ["Ta", "4i", 0.1765, 0, 0.6187], ["O", "4i", 0.0126, 0, 0.6768], ["O", "4i", 0.3002, 0, 0.4361], ["O", "4i", 0.3273, 0, 0.8654]], "relaxed_in": "r²SCAN", "starting_structure": "a calculated one from the Open Quantum Materials Database"}, "ground_state": {"method": "r²SCAN", "program": "dft", "energy_above_hull_meV_per_atom": 108, "magnetic_order": "none"}, "notes_on_the_results": {"notes": ["No line or strength counts as a value, since the structure is unstable.", "The Born charges, as means over directions and each element's atoms, are 3.83 for Sn, 6.04 for Ta and −2.65 for O. A line's dipole needn't follow from the mean Born charges, since their principal values run from 4.88 to 7.26 for Ta and from −4.70 to −0.71 for O.", "An imaginary frequency means that in r²SCAN the crystal would distort along that vibration. Moving the atoms along the vibration at 102i cm⁻¹ would lower the space group to C2.", "The remaining notes are on the crystal's structure and ground state.", "The crystal lies 108 meV per atom above another structure of this formula, one from the Materials Project in space group C2/c."]}, "run_times": {"this_property": ["r²SCAN DFPT Γ-point phonons, permittivity and Born charges with their ground state (9 atoms, 120 k-points, further k-points of its own for the field's response): 18 s on 16 vCPUs (AMD EPYC)."]}}